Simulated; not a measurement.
{"material": "amorphous Al₀.₉Si₀.₁O₀.₃₄N₀.₈ on 4H-SiC", "family": "amorphous insulators on GaN and silicon carbide", "design": {"channel": "4H-SiC", "host": "Al", "guest": "Si", "share": 0.1, "nitrogen": 0.7}, "what": "one cell of amorphous Al₀.₉Si₀.₁O₀.₃₄N₀.₈", "formula": "Al55N49O21Si6", "method": "Quenched from the melt with the learned potential PET-MAD, which also gave the vibrations, and relaxed with its cell in r²SCAN (our DFT code). The gap with vibrations is from one snapshot, so its difference from the gap at rest is noisy. A gap is at Γ. It passes over one filled level for every 20 anions, and up to as many empty ones that are spread over fewer than ten atoms. Our DFT code is version 0.2.0, and VASP is version 6.6.1, in our patched build r10. PET-MAD gives forces in two ways, as the gradient of its energy and by a quicker direct prediction, which needn't agree with it. This cell was quenched with the gradient, and the glasses in the method's own check against measurements with the direct forces. The optical permittivity is from r²SCAN in VASP.", "check_against_measurements": {"summary": "Barriers for holes were compared with 18 photoemission values from three groups, mostly of simple oxides on GaN. A change of insulator within one group's values was 0.63 eV off, against 1.03 eV for predicting no change, but among the metal oxides alone it was hardly better than predicting no change. Barriers for electrons failed the same check (1.6 eV off, no better than no change), and oxynitrides, the interface's own dipole and the other properties are unchecked.", "properties": {"barrier for holes": {"bar": "missed, with an error in a change of 0.63 eV, where 0.5 was allowed and predicting no change gives 1.03", "least_change_taken_as_resolved": "0.65 eV"}}, "failed": {"barrier for electrons": "an error in a change of 1.63 eV, against a bar of 0.50 and 1.60 for predicting no change"}}, "known_limit": "Against 12 measured cases on GaN and SiC, ten of this method's conduction edges were within about 0.8 eV, as often high as low. MgO's was about 3 eV too low, and that of an oxide of Al and Ti 1.5 eV too high. So a change in the barrier for electrons between insulators was no better than predicting none.", "caveats": ["By our own rule, a cell is partly crystallised if its cations' strongest Bragg peak is over half a perfect crystal's. Glassy ones have 0.15 to 0.4 of it, and some lie between.", "The hybrid's gaps of these glasses can miss those of real films by about 2 eV either way. Silica's is 9.9 eV against a measured 8.9 (Afanas'ev and Stesmans, 2000), and MgO's barriers on GaN are 2.3 eV for holes and 0.1 for electrons, against a measured 1.2 and 2.8 (Supardan and colleagues, 2019)."], "quench_ps": 13.8, "partly_crystallised": false, "density_g_cm3": 3.042, "optical_permittivity_zz": 3.878, "gap_ev": {"r2scan": 2.7, "hse06": 3.49, "dielectric_dependent_pbe0": 4.29, "dielectric_dependent_pbe0_with_vibrations": 4.299}, "cations": {"Al": {"anions_around": 4.036, "median_bond_angstrom": 1.873}, "Si": {"anions_around": 4.0, "median_bond_angstrom": 1.734}}, "largest_force_left_ev_angstrom": 0.051, "structure_from_learned_potential": {"lattice_angstrom": [[11.351, 0.0, 0.0], [0.0, 11.351, 0.0], [0.0, 0.0, 11.351]], "sites_fractional": [["Al", 0.1203, 0.8989, 0.2709], ["Al", 0.6285, 0.5371, 0.5643], ["Al", 0.6796, 0.7536, 0.574], ["N", 0.2273, 0.4557, 0.025], ["N", 0.0191, 0.6175, 0.0602], ["Al", 0.1606, 0.1352, 0.7704], ["Al", 0.7112, 0.5724, 0.8591], ["Al", 0.1594, 0.9615, 0.0106], ["Al", 0.2928, 0.5062, 0.544], ["O", 0.7725, 0.2474, 0.6571], ["O", 0.1884, 0.6991, 0.7375], ["Al", 0.2886, 0.9752, 0.5906], ["N", 0.8768, 0.0711, 0.9379], ["N", 0.2223, 0.8251, 0.9538], ["O", 0.6085, 0.1392, 0.5092], ["N", 0.9144, 0.4398, 0.6398], ["N", 0.0161, 0.9548, 0.3793], ["N", 0.2571, 0.6664, 0.5007], ["Al", 0.8831, 0.4155, 0.2582], ["Si", 0.3539, 0.774, 0.9194], ["Al", 0.0693, 0.3708, 0.6505], ["O", 0.51, 0.2732, 0.7108], ["Al", 0.4852, 0.7366, 0.1881], ["N", 0.1261, 0.4552, 0.7882], ["N", 0.9842, 0.6839, 0.5913], ["Al", 0.5317, 0.0045, 0.5429], ["Si", 0.3264, 0.1516, 0.9834], ["N", 0.7927, 0.7759, 0.9793], ["N", 0.2592, 0.9633, 0.2738], ["Al", 0.9455, 0.2231, 0.8849], ["N", 0.0273, 0.2292, 0.7405], ["Si", 0.9117, 0.7237, 0.7173], ["O", 0.3721, 0.2576, 0.5225], ["Al", 0.625, 0.2645, 0.6037], ["Si", 0.1044, 0.4984, 0.0965], ["Si", 0.7965, 0.3827, 0.7173], ["Al", 0.1914, 0.2246, 0.4949], ["Al", 0.4946, 0.4237, 0.7584], ["N", 0.3662, 0.6273, 0.8887], ["O", 0.6065, 0.6858, 0.8289], ["Al", 0.0175, 0.1265, 0.3476], ["Al", 0.1512, 0.8443, 0.8044], ["N", 0.2349, 0.125, 0.6249], ["N", 0.7978, 0.9394, 0.1841], ["Al", 0.7628, 0.7908, 0.1311], ["Al", 0.4722, 0.9499, 0.0573], ["N", 0.1654, 0.3933, 0.5178], ["O", 0.0569, 0.2786, 0.9782], ["O", 0.9685, 0.4906, 0.3844], ["Al", 0.4631, 0.3496, 0.4433], ["Al", 0.1388, 0.7323, 0.5922], ["Al", 0.029, 0.9864, 0.5448], ["N", 0.403, 0.0305, 0.9374], ["Al", 0.7555, 0.3608, 0.9845], ["Al", 0.9226, 0.1706, 0.6301], ["Al", 0.7049, 0.074, 0.9288], ["N", 0.5318, 0.6799, 0.5804], ["Al", 0.3822, 0.5177, 0.0047], ["O", 0.6228, 0.9875, 0.0376], ["N", 0.8751, 0.6106, 0.8206], ["Al", 0.1151, 0.4102, 0.3494], ["N", 0.4126, 0.8285, 0.786], ["N", 0.1622, 0.2216, 0.3235], ["Al", 0.2428, 0.6599, 0.3395], ["N", 0.7999, 0.2814, 0.349], ["N", 0.461, 0.5635, 0.143], ["Al", 0.015, 0.7353, 0.1683], ["N", 0.6668, 0.229, 0.9479], ["Al", 0.7508, 0.6454, 0.3205], ["Al", 0.482, 0.9713, 0.8067], ["N", 0.0448, 0.3973, 0.1924], ["Al", 0.5041, 0.2098, 0.2153], ["Al", 0.9188, 0.0073, 0.0943], ["N", 0.7381, 0.4991, 0.2587], ["N", 0.7765, 0.7886, 0.6998], ["N", 0.2793, 0.2263, 0.852], ["Al", 0.9105, 0.5588, 0.5187], ["N", 0.114, 0.0078, 0.8549], ["N", 0.6461, 0.7096, 0.2066], ["N", 0.6806, 0.4992, 0.9954], ["N", 0.2066, 0.1188, 0.0797], ["Al", 0.7186, 0.143, 0.3918], ["O", 0.7883, 0.011, 0.4158], ["N", 0.8591, 0.3636, 0.8562], ["O", 0.4465, 0.0479, 0.6696], ["N", 0.6535, 0.9711, 0.8066], ["N", 0.9019, 0.0125, 0.6658], ["O", 0.128, 0.7392, 0.2762], ["Al", 0.3998, 0.4781, 0.2654], ["Al", 0.9585, 0.9753, 0.8229], ["N", 0.6097, 0.3885, 0.5018], ["N", 0.4087, 0.9223, 0.4717], ["Al", 0.41, 0.7412, 0.4811], ["Al", 0.8029, 0.2084, 0.1994], ["Al", 0.4678, 0.6799, 0.7448], ["Si", 0.3969, 0.967, 0.3213], ["N", 0.9871, 0.811, 0.8191], ["O", 0.2332, 0.5129, 0.2813], ["Al", 0.5251, 0.2848, 0.9733], ["Al", 0.1814, 0.3509, 0.9056], ["O", 0.4459, 0.7967, 0.0379], ["O", 0.3913, 0.7171, 0.3201], ["N", 0.9542, 0.1389, 0.1915], ["O", 0.8309, 0.3326, 0.1159], ["N", 0.3755, 0.5093, 0.6872], ["Al", 0.6336, 0.5536, 0.1357], ["N", 0.7517, 0.6287, 0.4858], ["Al", 0.3725, 0.1991, 0.6743], ["Al", 0.6682, 0.3829, 0.3453], ["N", 0.0403, 0.8972, 0.1199], ["Al", 0.9337, 0.7075, 0.9409], ["Al", 0.7543, 0.9485, 0.6731], ["O", 0.4087, 0.1186, 0.3062], ["N", 0.422, 0.2266, 0.0776], ["Al", 0.6997, 0.8123, 0.8517], ["N", 0.0215, 0.1581, 0.5053], ["N", 0.6524, 0.1427, 0.2381], ["Al", 0.2596, 0.122, 0.2372], ["O", 0.6483, 0.9084, 0.5602], ["Al", 0.2512, 0.5672, 0.7882], ["Al", 0.9665, 0.4834, 0.8074], ["Al", 0.0741, 0.2384, 0.131], ["N", 0.1518, 0.8939, 0.6114], ["N", 0.5085, 0.3514, 0.2879], ["Al", 0.8694, 0.9179, 0.3263], ["N", 0.6654, 0.4692, 0.7224], ["N", 0.5011, 0.9187, 0.2233], ["O", 0.4609, 0.4098, 0.9101], ["O", 0.876, 0.7403, 0.2605], ["O", 0.3958, 0.4878, 0.4268], ["Al", 0.6475, 0.9921, 0.1924]]}, "structure_after_r2scan": {"lattice_angstrom": [[11.347, -0.022, 0.027], [-0.022, 11.672, 0.298], [0.027, 0.298, 11.033]], "sites_fractional": [["Al", 0.114, 0.8973, 0.2785], ["Al", 0.6257, 0.5375, 0.5635], ["Al", 0.6773, 0.7539, 0.571], ["N", 0.2357, 0.4516, 0.0356], ["N", 0.0348, 0.6224, 0.0637], ["Al", 0.1568, 0.1339, 0.7722], ["Al", 0.7131, 0.5717, 0.8522], ["Al", 0.1612, 0.9509, 0.0092], ["Al", 0.2843, 0.5007, 0.536], ["O", 0.7732, 0.2543, 0.6563], ["O", 0.187, 0.6949, 0.74], ["Al", 0.2954, 0.9724, 0.6], ["N", 0.8795, 0.0741, 0.9428], ["N", 0.2264, 0.8209, 0.9503], ["O", 0.6027, 0.1432, 0.5154], ["N", 0.9155, 0.4472, 0.6415], ["N", 0.0169, 0.9583, 0.3917], ["N", 0.2559, 0.6606, 0.4988], ["Al", 0.8723, 0.4175, 0.2565], ["Si", 0.357, 0.774, 0.9138], ["Al", 0.0675, 0.3735, 0.6544], ["O", 0.5052, 0.2697, 0.7144], ["Al", 0.4881, 0.7366, 0.1855], ["N", 0.1257, 0.4539, 0.7928], ["N", 0.9855, 0.6881, 0.587], ["Al", 0.5293, 0.0038, 0.5386], ["Si", 0.3318, 0.1387, 0.9771], ["N", 0.804, 0.7863, 0.9815], ["N", 0.2574, 0.9501, 0.2808], ["Al", 0.9508, 0.2256, 0.8949], ["N", 0.0272, 0.2319, 0.7427], ["Si", 0.9148, 0.7295, 0.7141], ["O", 0.3587, 0.2612, 0.5214], ["Al", 0.6221, 0.2648, 0.6071], ["Si", 0.1208, 0.5089, 0.1187], ["Si", 0.7985, 0.3832, 0.718], ["Al", 0.1885, 0.2257, 0.4861], ["Al", 0.4876, 0.4183, 0.7525], ["N", 0.3755, 0.6299, 0.8768], ["O", 0.6205, 0.6934, 0.8268], ["Al", 0.0248, 0.1213, 0.3495], ["Al", 0.1498, 0.8423, 0.7989], ["N", 0.23, 0.117, 0.6227], ["N", 0.7974, 0.9344, 0.2054], ["Al", 0.7699, 0.7934, 0.1378], ["Al", 0.4796, 0.948, 0.0525], ["N", 0.1555, 0.3945, 0.5088], ["O", 0.065, 0.2732, 0.9937], ["O", 0.9495, 0.5067, 0.385], ["Al", 0.4531, 0.3512, 0.4417], ["Al", 0.1408, 0.7323, 0.5899], ["Al", 0.0421, 0.9937, 0.5578], ["N", 0.4219, 0.0353, 0.9254], ["Al", 0.7514, 0.3612, 0.9836], ["Al", 0.9259, 0.1719, 0.631], ["Al", 0.7095, 0.0771, 0.9238], ["N", 0.5297, 0.6762, 0.5829], ["Al", 0.3882, 0.5166, 0.9976], ["O", 0.6326, 0.9859, 0.0377], ["N", 0.8756, 0.6137, 0.8212], ["Al", 0.0898, 0.4439, 0.3588], ["N", 0.4214, 0.8348, 0.779], ["N", 0.1646, 0.2022, 0.3035], ["Al", 0.2427, 0.6682, 0.3324], ["N", 0.79, 0.285, 0.3522], ["N", 0.4629, 0.5673, 0.1363], ["Al", 0.015, 0.7358, 0.1708], ["N", 0.6689, 0.2286, 0.9486], ["Al", 0.752, 0.6395, 0.3165], ["Al", 0.4944, 0.9723, 0.7988], ["N", 0.0376, 0.4018, 0.2053], ["Al", 0.5017, 0.2001, 0.219], ["Al", 0.9199, 0.0091, 0.1029], ["N", 0.7295, 0.499, 0.2585], ["N", 0.7829, 0.7968, 0.6876], ["N", 0.2789, 0.2239, 0.847], ["Al", 0.9039, 0.5704, 0.5226], ["N", 0.1135, 0.0015, 0.8519], ["N", 0.6458, 0.7084, 0.2023], ["N", 0.6813, 0.4982, 0.993], ["N", 0.2214, 0.0867, 0.0686], ["Al", 0.7145, 0.1503, 0.4001], ["O", 0.7936, 0.0309, 0.4491], ["N", 0.8629, 0.3636, 0.8599], ["O", 0.4428, 0.0499, 0.6625], ["N", 0.6645, 0.9759, 0.7956], ["N", 0.9096, 0.0164, 0.6702], ["O", 0.1182, 0.7447, 0.2901], ["Al", 0.4044, 0.4648, 0.2462], ["Al", 0.9574, 0.9726, 0.8303], ["N", 0.5969, 0.3931, 0.5029], ["N", 0.4087, 0.9132, 0.4779], ["Al", 0.4065, 0.7406, 0.484], ["Al", 0.7991, 0.2113, 0.2023], ["Al", 0.4814, 0.693, 0.7493], ["Si", 0.3953, 0.9565, 0.3233], ["N", 0.9881, 0.811, 0.817], ["O", 0.1991, 0.5389, 0.259], ["Al", 0.5225, 0.2749, 0.9668], ["Al", 0.187, 0.3484, 0.9148], ["O", 0.4506, 0.7983, 0.0324], ["O", 0.3919, 0.7191, 0.3175], ["N", 0.9456, 0.1384, 0.2], ["O", 0.8293, 0.336, 0.1178], ["N", 0.3628, 0.4888, 0.6796], ["Al", 0.6346, 0.5596, 0.1297], ["N", 0.747, 0.6309, 0.4871], ["Al", 0.3648, 0.1969, 0.6779], ["Al", 0.6595, 0.3821, 0.3445], ["N", 0.0387, 0.8977, 0.1236], ["Al", 0.9374, 0.7041, 0.9435], ["Al", 0.7625, 0.9536, 0.6505], ["O", 0.4075, 0.1041, 0.3097], ["N", 0.4207, 0.2143, 0.0764], ["Al", 0.7125, 0.8187, 0.8478], ["N", 0.0259, 0.1638, 0.5034], ["N", 0.6529, 0.1363, 0.2438], ["Al", 0.2611, 0.1033, 0.2265], ["O", 0.6424, 0.9048, 0.55], ["Al", 0.2542, 0.5645, 0.7806], ["Al", 0.9664, 0.488, 0.809], ["Al", 0.0682, 0.2513, 0.1573], ["N", 0.1591, 0.8885, 0.6164], ["N", 0.5052, 0.3415, 0.2837], ["Al", 0.8658, 0.947, 0.35], ["N", 0.6663, 0.4681, 0.7219], ["N", 0.5017, 0.9159, 0.2228], ["O", 0.4616, 0.4061, 0.9106], ["O", 0.8743, 0.718, 0.2438], ["O", 0.3733, 0.4783, 0.4028], ["Al", 0.6481, 0.9904, 0.1968]]}, "run_times": ["r²SCAN and HSE06 on the channel's crystal in our DFT code (8 atoms): 8 s on 16 vCPUs (Intel Xeon).", "melt and quench of the insulator on the channel with PET-MAD, 10 runs (308 atoms): 922 to 2,103 s each on 16 vCPUs (AMD EPYC, Intel Xeon).", "r²SCAN relaxation of the stack in our DFT code, 10 runs (404 atoms): 132 to 825 s each on 16 vCPUs (AMD EPYC, Intel Xeon).", "melt, quench and vibrations of the glass with PET-MAD, on its energy's gradient, 6 runs (131 atoms): 4,932 to 5,283 s each on 4 vCPUs (AMD EPYC).", "r²SCAN relaxation of the glass in our DFT code, 6 runs (131 atoms): 84 to 414 s each on 16 vCPUs (AMD EPYC, Intel Xeon).", "levels of the glass in our DFT code, once with HSE06 and twice with dielectric-dependent PBE0, 6 runs (131 atoms): 136 to 345 s each on 16 vCPUs (AMD EPYC, Intel Xeon)."]}